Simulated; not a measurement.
{"formula": "CsNiMnCl6", "space_group": "C2", "property": "magnetic ordering temperature, exchange couplings and magnons", "method": {"name": "r²SCAN+U+rVV10 (U = 2.4 eV on Ni and 1.7 eV on Mn) fit to collinear orders' energies, with a classical Monte Carlo", "program": "The DFT code and UppASD 6.0.2", "known_error": "On oxides and fluorides with a U it was mostly too low, and came within a quarter of the measured ordering temperature for 7 of 9 in our first test but only 1 of 11 in a second, where it gave 0.1 to 2 times the measured one, and it was far too high for a ferromagnetic iodide."}, "notes": ["The couplings are from the energies of collinear orders, with the relaxed crystal held. 16 runs were made, in cells of up to 18 atoms. The k-meshes have 36 to 72 points.", "The Curie–Weiss temperature is much rougher than an ordering temperature, and can have the wrong sign where couplings compete.", "A coupling's neighbours are the number of such pairs that an atom of its first site has, on average.", "With a U the couplings and magnons may still be too strong. Classical spins order too low, which can hide that in the temperature.", "The remaining notes are on the crystal's structure and ground state.", "In our tests on five chlorides and bromides, the gap in r²SCAN with a U was up to 1.5 eV too narrow.", "r²SCAN+U+rVV10 can choose the wrong magnetic order, or give one to a crystal that really has none."], "caution": "Some of these results are doubtful; see the notes after them.", "values": {"neel_temperature_K": 5.1, "mean_field_temperature_K": 22, "curie_weiss_temperature_K": 5.7, "model_keeps_the_order": true, "magnon_bandwidth_meV": 7.5, "fastest_magnon_speed_km_per_s": 0.54, "mean_spins_with_what_they_induce_μB": {"Ni": 2.0, "Mn": 4.0}, "chief_couplings": [{"pair": "Ni–Mn", "distance_Å": 3.58, "neighbours": 1, "spins": "parallel", "J_meV": 3.0}, {"pair": "Ni–Mn", "distance_Å": 3.58, "neighbours": 2, "spins": "opposed", "J_meV": -1.84}, {"pair": "Ni–Mn", "distance_Å": 6.93, "neighbours": 1, "spins": "parallel", "J_meV": 0.14}, {"pair": "Ni–Ni", "distance_Å": 6.13, "neighbours": 4, "spins": "opposed", "J_meV": 0.05}, {"pair": "Mn–Mn", "distance_Å": 6.13, "neighbours": 4, "spins": "opposed", "J_meV": 0.58}]}, "structure": {"cell": {"a": 6.338, "b": 10.5, "c": 7.839, "beta": 92.03}, "sites": [["Cs", "2a", 0, 0, 0], ["Ni", "2b", 0, 0.664, 0.5], ["Mn", "2b", 0, 0.3238, 0.5], ["Cl", "4c", 0.1333, 0.4865, 0.6722], ["Cl", "4c", 0.1773, 0.8058, 0.6874], ["Cl", "4c", 0.1813, 0.1723, 0.6652]], "relaxed_in": "r²SCAN+U+rVV10 (U = 2.4 eV on Ni and 1.7 eV on Mn)", "starting_structure": "a calculated one from the Alexandria database"}, "ground_state": {"method": "r²SCAN+U+rVV10", "program": "dft", "energy_above_hull_meV_per_atom": 65, "magnetic_order": "antiferromagnetic"}, "notes_on_the_results": {"notes": ["They are fitted to E = −Σ J e·e over pairs of unit vectors, so a positive J favours parallel spins. There are 8 couplings, out to 7.8 Å, which take in those of longer bonds. Of the couplings, 3 are too small to tell from none, and taken as none. The fit has no separate term for one bond within that reach, at 7.28 Å, so its coupling is either missing or taken in by others. The fit misses the energies by 0.03 meV per spin, where those energies span 6.8 meV per spin.", "All of one atom's couplings add up to: Ni +6.62, Mn +4.49 meV. In such a sum each counts as positive where it favours this order. In the model, parallel spins lie 2.4 meV per spin above this order, with the structure held.", "In the model this order is stable against every small turn, so no spiral, canting or other order lies lower.", "In one direction its order has next to no stiffness, since its layers or chains are hardly coupled or since couplings cancel, and a lone layer or chain of such spins never quite orders. So the Monte Carlo's figure is only an estimate: the temperature at which the order spreads across the finite sample that was simulated, or across one of its layers. Whether and where the real crystal orders would depend on its anisotropy and on quantum fluctuations, which are left out.", "The magnons are from linear spin-wave theory without anisotropy. The long waves' speed in the slowest direction couldn't be settled.", "With the same couplings, quantum spins that all had one S would have mean-field and Curie–Weiss temperatures (S + 1)/S times as large as these classical ones. But the model's moments differ in size, and if the real spins do too, no such factor holds."]}, "run_times": {"this_property": ["r²SCAN+U+rVV10 single point, 14 runs (18 atoms, spin-polarised): from 17 s (36 k-points) to 37 s (40 k-points) on 16 vCPUs, summing to 5.8 min.", "r²SCAN+U+rVV10 single point, 2 runs (9 atoms, 72 k-points, spin-polarised): 28 to 31 s each on 4 vCPUs (Intel Xeon).", "UppASD, classical Heisenberg Monte Carlo temperature scan with the model's ground state and spin waves (4 spins and 16 couplings per cell, supercells of some thousands of spins): 31 s on 16 vCPUs (AMD EPYC).", "Together these used 1.7 vCPU-hours."]}}